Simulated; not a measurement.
{"formula": "Cd2TeSe", "space_group": "R3m", "property": "lattice thermal conductivity", "of": {"temperature_K": 600}, "method": {"name": "the phonons' Boltzmann equation with three-phonon, four-phonon and isotope scattering, and wave-like tunnelling between branches, on forces from r²SCAN+rVV10", "program": "The DFT code, phono3py 4.13 and FourPhonon 1.3, with our own scripts for the force constants", "known_error": "In our tests near 300 K, some in PBEsol, crystals that were too anharmonic for this method or had imaginary modes came out at 0.3 to 4 times the measured value."}, "notes": ["Te and Se are ordered here on sites with like surroundings, over which a real sample may mix them at random. The conductivity is the ordered model's. Scattering by disorder is left out, so the disordered alloy's may be several times lower, above all where it mixes unlike masses.", "An element's sites are numbered in the order in which the structure lists them.", "Wavevectors q are in the reciprocal axes of the conventional cell.", "The values leave out spin–orbit coupling.", "The remaining notes are on the crystal's structure and ground state.", "Without spin–orbit coupling, a narrow gap in r²SCAN+rVV10 of a compound of Sb, Te, Hg or Tl can be too wide as well as too narrow.", "With spin–orbit coupling a gap in r²SCAN+rVV10 is usually too narrow, so it needn't be nearer the real one than the gap without."], "caution": "Some of these results are doubtful; see the notes after them.", "values": {"conductivity_W_per_m_K": null}, "structure": {"cell": {"a": 4.462, "c": 21.862}, "sites": [["Cd", "3a", 0, 0, 0], ["Cd", "3a", 0, 0, 0.4894], ["Te", "3a", 0, 0, 0.6184], ["Se", "3a", 0, 0, 0.1207]], "relaxed_in": "r²SCAN+rVV10", "starting_structure": "a calculated one from the Alexandria database"}, "ground_state": {"method": "r²SCAN+rVV10", "program": "dft", "energy_above_hull_meV_per_atom": 19, "magnetic_order": "none"}, "notes_on_the_results": {"notes": ["The conductivity isn't settled, since in displacements as large as thermal motion's at 600 K the cubic forces are 33.6% of the harmonic ones, and we trust force constants of the lattice at rest only up to 30%. The fitted force constants give no imaginary phonon.", "Its phonons' widths are on average 8.0% of their frequencies, where we trust this perturbation theory only up to 8%. Without four-phonon scattering, whose calculated rates are unsure once they are so high, the mean width would be 4.9%. The solution itself came to 1.41 W/(m K), as a mean over directions. That and the figures below may be far off, and count as no values. In our tests, crystals that were too anharmonic mostly came out at 0.4 to 0.9 times their measured conductivities, but CuI at 4 times. The force constants were fitted to the forces in 150 randomly displaced supercells, with Born charges found by perturbation theory with r²SCAN.", "By direction, the solution came to 1.40 W/(m K) in the plane of a and b, and 1.42 along c.", "The heat capacity is 1.31 MJ/(m³ K). In displacements as large as classical thermal motion's, the cubic forces are 34% of the harmonic ones. The strongest bonds set that figure, which says little of a loosely held atom. Over all the modes, most of which carry little heat, the phonons' widths are on average 8.0% of their frequencies, and would be 4.9% without four-phonon scattering. Four-phonon collisions make 44% of the scattering of those that carry the heat.", "Half of the heat is carried by phonons below 24 cm⁻¹, and nine tenths below 74, in a spectrum that reaches 196. Half is carried by free paths of over 27 nm, in modes that hold 0.93% of the heat capacity. Half is carried by phonons that are faster than 1.6 km/s, and half by those that live longer than 15 ps. These medians follow whichever modes still carry the heat, so more scattering can raise them.", "By frequency, in steps of 10 cm⁻¹ from zero, the shares of the heat are 12, 30, 18, 14, 9, 4, 2, 2, 2 and 3%, with 3% above 100. By branch, counted from the lowest at each wavevector, the first 6 carry 28, 28, 14, 7, 19 and 2%, and the other 6 together 1%.", "These are the 8 modes with the largest shares of the heat on this mesh of 3,249 wavevectors, each with its number of equivalent wavevectors, its frequency, speed and lifetime, and their joint share: branch 2 at q = (1/19, 0, 0), ×6, 7 cm⁻¹, 1.7 km/s, 210 ps, 4.5%; branch 3 at q = (1/19, 0, 0), ×6, 16 cm⁻¹, 3.6 km/s, 43 ps, 4.5%; branch 1 at q = (1/19, 0, 0), ×6, 7 cm⁻¹, 1.7 km/s, 150 ps, 3.5%; branch 2 at q = (0, 1/19, 1/3), ×6, 13 cm⁻¹, 2.1 km/s, 62 ps, 2.1%; branch 1 at q = (1/19, 1/19, 1/3), ×12, 14 cm⁻¹, 1.6 km/s, 61 ps, 2.0%; branch 2 at q = (1/19, 0, 1/3), ×6, 12 cm⁻¹, 1.6 km/s, 92 ps, 1.9%; branch 3 at q = (0, 0, 1/3), ×2, 19 cm⁻¹, 3.7 km/s, 41 ps, 1.9%; branch 1 at q = (1/19, 0, 1/3), ×6, 11 cm⁻¹, 1.6 km/s, 97 ps, 1.9%. The modes nearest Γ also stand for the longer waves that the mesh misses, so their shares, and those of the lowest frequencies, depend on the mesh. The four-phonon rates are sampled at random, so the lifetime and share of a mode that is scattered mostly that way can be far off.", "It would be 104% higher without four-phonon scattering, the same with one isotope of each element, and 1% lower by relaxation times, which treat every collision as resisting the flow. The rise without four-phonon scattering is more than those collisions' share suggests, partly since it rests on modes with little other scattering, which are sampled coarsely. Tunnelling between modes gives 8% of it, or 0.11 W/(m K), which is left out of the shares of the heat above. Our own correction for the longest sound waves, which phono3py's mesh samples poorly, gives 10% of the conductivity. In grains of 100 nm, whose walls scatter every phonon, it is 1.01 W/(m K), or 72% as much. Of the heat in those grains, tunnelling aside, half is carried below 32 cm⁻¹ and nine tenths below 88, and the lowest three branches carry 60%. With the bulk crystal's tunnelling, the conductivity within such a grain is 1.03 W/(m K) along a, 1.03 along b and 0.97 along c. Tunnelling isn't calculated again for the mean values without four-phonon scattering, with one isotope of each element and in grains, but is held at 0.11 W/(m K).", "By the fitted force constants, the lowest optical mode at Γ is 28 cm⁻¹, moving the atoms mostly perpendicular to c, with 60% of its kinetic energy on Cd (37% on Cd2 and 23% on Cd1), 21% on Te and 19% on Se; and the lowest mode of the waves that double the cell, at q = (0, 0, 3/2), is 22 cm⁻¹, moving the atoms mostly perpendicular to c, with 53% of its kinetic energy on Cd (41% on Cd1 and 12% on Cd2) and 40% on Te. Under 40 cm⁻¹ the fit can be off by tens of cm⁻¹, and can hide a weak instability.", "At 600 K its phonons are strongly damped. Heat then also shifts their frequencies, which is left out, and can change the value by a third or more.", "A separate calculation of its harmonic spectrum, by frozen waves, found no imaginary mode at its own wavevectors."]}, "run_times": {"this_property": ["Drawing of randomly displaced supercells: 1 s on 4 vCPUs (AMD EPYC).", "r²SCAN+rVV10 single point, 98 runs: from 11 s (20 atoms, 16 k-points) to 30 s (32 atoms, 18 k-points) on 16 vCPUs (AMD EPYC), summing to 26 min.", "r²SCAN+rVV10 single point, 56 runs: from 13 s (16 atoms, 2×2×2 k-mesh) to 30 s (24 atoms, 2×2×2 k-mesh) on 4 vCPUs (AMD EPYC), summing to 22 min.", "r²SCAN DFPT permittivity and Born charges with their ground state (4 atoms, 338 k-points, further k-points of its own for the field's response): 39 s on 16 vCPUs (AMD EPYC).", "phono3py and FourPhonon, phonon Boltzmann transport with three-phonon scattering and randomly sampled four-phonon processes, after a fit of force constants to given forces (4 atoms, 3,249 three-phonon q-points): 3.6 min on 16 vCPUs (AMD EPYC).", "Together these used 9.5 vCPU-hours."]}}